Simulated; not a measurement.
{"formula": "Ba3TaAs3O", "space_group": "Pnma", "property": "refractive index and optical absorption", "method": {"name": "r²SCAN+rVV10 by independent particles, moved to HSE06's gap, without excitons, local fields, phonons or spin–orbit coupling", "program": "dft", "known_error": "In our tests on 54 crystals with direct gaps over 1.2 eV, it missed the refractive index measured below the gap by 3% on average, while Abbe numbers were about a quarter too high, and absorption near the edge was often only half the measured."}, "notes": ["The onsets share the error of HSE06's gap. In our tests on 150 semiconductors to which it gave 1 to 4 eV, HSE06 missed the measured gap by 0.3 eV on average, and was up to about 1 eV too narrow in ionic ones.", "Coordinates of k are in the reciprocal axes of the conventional cell.", "The remaining notes are on the crystal's structure and ground state.", "The gap in r²SCAN+rVV10 is typically 20 to 30% too narrow, by our tests."], "values": {"refractive_index_at_long_wavelengths": 2.69, "electronic_permittivity": 7.23, "refractive_index_at_589_nm": 3.53, "refractive_index_at_589_nm_by_polarisation": {"along a": 2.94, "along b": 3.87, "along c": 3.75}, "birefringence_at_long_wavelengths": 0.348, "birefringence_at_589_nm": 0.939, "abbe_number": null, "onset_of_direct_absorption_at_1_per_μm_eV": 1.84, "onset_above_band_gap_eV": 0.2, "onset_of_direct_absorption_at_10_per_μm_eV": 2.06, "direct_absorption_at_589_nm_per_μm": 13, "efficiency_of_an_ideal_solar_cell_0.5_μm_thick_by_direct_absorption_percent": 23.5}, "structure": {"cell": {"a": 6.747, "b": 11.113, "c": 13.498}, "sites": [["Ba", "4c", 0.2228, 0.25, 0.1267], ["Ba", "8d", 0.2433, 0.546, 0.3681], ["Ta", "4c", 0.162, 0.25, 0.545], ["As", "4c", 0.2238, 0.25, 0.3656], ["As", "8d", 0.2355, 0.5558, 0.1169], ["O", "4c", 0.3864, 0.25, 0.9464]], "relaxed_in": "r²SCAN+rVV10", "starting_structure": "a measured one from the Crystallography Open Database"}, "ground_state": {"method": "r²SCAN+rVV10", "program": "dft", "energy_above_hull_meV_per_atom": 0, "magnetic_order": "none"}, "notes_on_the_results": {"notes": ["Every transition is moved up by 0.32 eV, which makes the least direct gap 1.68 eV, as in HSE06. The band gap in HSE06 is 1.64 eV, and without phonons nothing is absorbed between the two.", "The transition across r²SCAN+rVV10's least direct gap, at a point near k = (0, 0.33, 0), is weak: its Kane energy 2|p|²/m is 0.08 eV, as a mean over polarisations (0.00 along a, 0.23 along b and 0.00 along c). The first transition at that point whose mean Kane energy is 1 eV or more lies 0.34 eV higher.", "Some polarisation reaches 1 per μm at 1.82 eV, and at 1.95 eV all of them do, a spread of 0.13 eV. By axis, it is first reached at 1.95 eV along a, 1.89 eV along b and 1.82 eV along c.", "Up to 9 eV, the mean ε₂, smoothed, has peaks of 6.9 at 2.7 eV and 7.5 at 4.3 eV.", "Light of 589 nm lies above the direct gap, so the index there is the real part of a complex one, which we haven't tested and which can change fast with the wavelength. The mean index doesn't rise from 656 nm to 486, where it is 3.35 and 3.16, so it has no Abbe number.", "Sunlight (AM1.5G) offers 24.4 mA/cm² above the band gap of 1.64 eV, of which a film 500 nm thick on a mirror, with no reflection at its front, absorbs 19.1. With only the radiative loss of a perfect absorber with that gap, a film's efficiency would be 23.5%."]}, "run_times": {"this_property": ["HSE06 single point with band energies (32 atoms, 4 k-points, bands at 8 k-points): 64 s on 32 vCPUs (AMD EPYC).", "r²SCAN+rVV10 single point with independent-particle optics, 2 runs (32 atoms, 24 k-points): 56 s (1 k-point for the optics, 131 empty bands) and 34 min (255 empty bands) on 16 vCPUs (AMD EPYC).", "Together these used 9.8 vCPU-hours."]}}